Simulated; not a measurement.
{"formula": "Cs2Mo3O9(SeO3)", "space_group": "P6_3", "property": "spin–orbit splittings at the band edges", "method": {"name": "r²SCAN with spin–orbit coupling", "program": "dft", "known_error": "In our tests on 11 semiconductors with no atom heavier than tellurium, r²SCAN's split-off energies were typically 5% under the measured ones (in Carrier and Wei, arXiv:cond-mat/0403409), while its gaps are usually too narrow, and its spin splittings have had only one test against measurement (Sakano et al., arXiv:1205.3005)."}, "notes": ["The bands, and so the gap, were made self-consistent with spin–orbit coupling, with no atom moved.", "Coordinates of k are in the reciprocal axes of the conventional cell.", "The remaining notes are on the crystal's structure and ground state.", "The gap in r²SCAN is typically 20 to 30% too narrow, by our tests."], "structure": {"cell": {"a": 7.328, "c": 12.542}, "sites": [["Cs", "2b", "1/3", "2/3", 0], ["Cs", "2b", "1/3", "2/3", 0.3682], ["Mo", "6c", 0.1353, 0.3389, 0.7019], ["Se", "2a", 0, 0, 0.4245], ["O", "6c", 0.089, 0.5471, 0.745], ["O", "6c", 0.1166, 0.8716, 0.8671], ["O", "6c", 0.1231, 0.2516, 0.1914], ["O", "6c", 0.2, 0.3991, 0.5705]], "relaxed_in": "r²SCAN", "starting_structure": "a calculated one from the Materials Project"}, "values": {"r²SCAN_gap_without_the_coupling_eV": 2.89, "r²SCAN_gap_with_the_coupling_eV": 2.84, "valence_top_at": "Γ", "conduction_bottom_at": "near k = (0, 0, 0.33)", "valence_spin_splitting_meV": 0, "valence_spin_splitting_coefficient_α_eV_Å": "under 0.05", "conduction_spin_splitting_meV": 3, "conduction_spin_splitting_coefficient_α_eV_Å": "under 0.05"}, "ground_state": {"method": "r²SCAN", "program": "dft", "energy_above_hull_meV_per_atom": 0, "magnetic_order": "none"}, "notes_on_the_results": {"notes": ["Without the coupling, neither edge is a threefold level that lies clear of the other bands, so no split-off energy is given.", "Spins at the valence edge: the band's two branches lie within 1 meV of each other. Near Γ they have no splitting that is linear in k, or one with a coefficient under 0.05 eV Å. The fit gives about 0.012, which is too small to be resolved here.", "Spins at the conduction edge: the band's two branches lie 3.0 meV apart. The edge lies 0.084 Å⁻¹ from A, where time reversal makes them meet, and under 1 meV lower than the band there. Near A they have no splitting that is linear in k, or one with a coefficient under 0.05 eV Å. The fit gives about 0.018, which is too small to be resolved here."]}, "run_times": {"this_property": ["r²SCAN+SOC single point with band energies (36 atoms, 32 k-points, with a search for the band edges over many further k-points): 2.1 min on 16 vCPUs (AMD EPYC)."]}}